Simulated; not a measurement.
{"formula": "Ba2Cu5Ga4", "space_group": "Fmmm", "property": "Bader charges", "method": {"name": "r²SCAN, with Bader's analysis of the density", "program": "our DFT code", "known_error": "In our tests on over 100 crystals, our DFT code's and VASP's mean charges of an element differed by 0.01 e in the median, and by about 0.3 e at most, in perchlorates, where our DFT code's match a calculation with all the electrons."}, "notes": ["Sites are numbered by element in the order of the structure's list, and are given only where an element's atoms differ by 0.05 e or more.", "A Bader charge is not an oxidation state: in a salt it's usually smaller, and in an alloy it also counts how the atoms share the space.", "Our own script averages the atoms' charges, and gives any maximum of the density on a bond between two like atoms of a non-metal or metalloid to those atoms.", "Electrons between the atoms, as in an electride, count as an atom's unless the density has a maximum there."], "structure": {"cell": {"a": 5.42, "b": 10.729, "c": 15.112}, "sites": [["Ba", "8i", 0, 0, 0.3557], ["Cu", "4a", 0, 0, 0], ["Cu", "8e", 0.25, 0.25, 0], ["Cu", "8f", 0.25, 0.25, 0.25], ["Ga", "16m", 0, 0.1753, 0.123]], "relaxed_in": "r²SCAN", "starting_structure": "a calculated one from the Alexandria database"}, "values": {"mean_charges_e": {"Ba": 1.22, "Cu": -0.36, "Ga": -0.17}, "charges_of_unlike_sites_e": {"Cu1": -0.27, "Cu2": -0.37, "Cu3": -0.38}, "mean_basin_volumes_Å3": {"Ba": 26.8, "Cu": 17.7, "Ga": 19.4}}, "ground_state": {"method": "r²SCAN", "program": "our DFT code", "energy_above_hull_meV_per_atom": 96, "magnetic_order": "none"}, "run_times": {"this_property": ["Our DFT code, r²SCAN single point with Bader charges (11 atoms, 480 k-points): 23 s on 16 vCPUs (AMD EPYC)."]}}